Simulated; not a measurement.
{"formula": "Cs3NdTm2Se6", "space_group": "C2/m", "property": "orbital make-up of the electronic states", "method": {"name": "r²SCAN+rVV10, with Löwdin's projections of the states", "program": "our DFT code", "known_error": "In our tests on 61 crystals, our DFT code and VASP agreed within 0.05 eV on a centre and 1 point on a share nine times in ten, but another choice of orbitals often changes a share by 10 to 60% of itself, and typically moves a centre by 0.1 eV, or by 0.3 for an early metal's d and 0.7 for a metal's p."}, "notes": ["Our DFT code projects the states on free atoms' orbitals, made orthogonal by Löwdin's method, and our own script averages over energy, so counts and shares are approximate.", "A shell's centre is the mean energy of the middle 80% of its filled states, over all its element's atoms, and its marks are the means around their 10% and 90% points. Its count includes its share of the bonds, so a formally empty shell has one too.", "Energies are from the valence-band top, and states are counted down to −17 eV. A shell may have gaps between its marks, so its centre is a mean and needn't be a level. Weight in a distant band can pull a mark far out, and the centre too.", "The shares of the highest filled and the lowest empty state are means over any states that are degenerate with them. Those within 0.3 eV can differ, since a flatter band nearby can outweigh that state.", "The rest of the states lies in shells that aren't named, such as most elements' outer s, or in no orbital, as between the atoms. Most metals' empty p shells aren't projected on, so their neighbours' counts and shares take in part of that weight.", "The empty d shell of Cs isn't projected on, so the other atoms' shares take in part of that weight.", "The d shells of Nd and Tm are wide enough to take in part of the neighbours' states, so their weight in the filled states can be too high.", "These states are calculated without spin–orbit coupling, which would split Cs 5p and Se 4p.", "The remaining notes are on the crystal's structure and ground state.", "Nd and Tm are calculated as trivalent, with their 4f electrons held in the core, so those moments and levels are left out. Their PAW files are pslibrary's, regenerated with an added f projector that was set by agreement with VASP.", "Tm's empty 4f level may really lie below the conduction band, and narrow the gap.", "The gap in r²SCAN+rVV10 is usually too narrow, unless a real 4f level lies inside it."], "values": {"filled_shells": {"Cs 5p": {"electrons_per_atom": 6.0, "centre_eV": -8.32, "lower_mark_eV": -8.8, "upper_mark_eV": -8.1}, "Nd 5d": {"electrons_per_atom": 1.8, "centre_eV": null, "lower_mark_eV": null, "upper_mark_eV": -1.1}, "Tm 5d": {"electrons_per_atom": 1.8, "centre_eV": null, "lower_mark_eV": null, "upper_mark_eV": -1.1}, "Se 4p": {"electrons_per_atom": 4.9, "centre_eV": -1.49, "lower_mark_eV": -2.7, "upper_mark_eV": -0.5}}, "shares_within_0.3_eV_of_the_valence_band_top_percent": {"Se 4p": 94, "Tm 5d": 2, "Nd 5d": 1, "the rest": 3}, "shares_within_0.3_eV_of_the_conduction_band_bottom_percent": {"Tm 5d": 34, "Nd 5d": 29, "Se 4p": 6, "the rest": 30}, "shares_of_the_highest_filled_state_percent": {"Se 4p": 98, "the rest": 1}, "shares_of_the_lowest_empty_state_percent": {"Tm 5d": 35, "Nd 5d": 28, "Se 4p": 5, "the rest": 32}}, "structure": {"cell": {"a": 7.303, "b": 12.648, "c": 8.664, "beta": 106.33}, "sites": [["Cs", "2a", 0, 0, 0], ["Cs", "4g", 0, 0.3364, 0], ["Nd", "2d", 0, 0.5, 0.5], ["Tm", "4h", 0, 0.1669, 0.5], ["Se", "4i", 0.2168, 0, 0.6858], ["Se", "8j", 0.235, 0.3274, 0.6872]], "relaxed_in": "r²SCAN+rVV10", "starting_structure": "a calculated one from the Alexandria database"}, "ground_state": {"method": "r²SCAN+rVV10", "program": "our DFT code", "energy_above_hull_meV_per_atom": 6, "magnetic_order_without_4f_moments": "none"}, "notes_on_the_results": {"notes": ["Part of Nd 5d lies far down, among the s bands, which pull its lower mark down to −10.2 eV, and can pull its centre too, which comes out at −2.51 eV, so neither is given as a value.", "Part of Tm 5d lies far down, among the s bands, which pull its lower mark down to −11.4 eV, and can pull its centre too, which comes out at −2.75 eV, so neither is given as a value.", "The highest energy at which Cs 5p holds most of the states is −7.93 eV, and the next band begins 4.65 eV above that."]}, "run_times": {"this_property": ["Our DFT code, r²SCAN+rVV10 single point with density of states (12 atoms, 48 k-points, 567-point k-mesh for the density of states): 25 s on 16 vCPUs (AMD EPYC)."]}}